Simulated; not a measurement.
{"formula": "HfZrO", "space_group": "P2_1/c", "property": "plasma frequency and Fermi velocity", "method": {"name": "r²SCAN", "program": "The DFT code and BoltzTraP2 26.3.1", "known_error": "In our tests on 28 metals, its plasma frequencies missed the measured ones by 13% in the median and were mostly too high, most of all in the magnets Fe and FeSn, at 1.7 and 2.6 times the measured."}, "notes": ["BoltzTraP2 interpolated the bands from 6504 irreducible k-points. The sums over the Fermi surface are at 300 K, without spin–orbit coupling. The plasma frequency is Drude's, unscreened. All electrons are taken to have one mean free path λ, which isn't calculated. Correlations that make electrons heavier are left out."], "values": {"plasma_frequency_eV": 2.96, "rms_fermi_velocity_1e5_m_per_s": 4.22, "resistivity_times_mean_free_path_1e-16_ohm_m2": 24.7, "lowest_plasma_frequency_eV": 2.35, "highest_plasma_frequency_eV": 3.6, "resistivity_times_mean_free_path_along_best_axis_1e-16_ohm_m2": 17.1, "resistivity_times_mean_free_path_along_worst_axis_1e-16_ohm_m2": 37.8}, "structure": {"cell": {"a": 6.029, "b": 5.729, "c": 6.027, "beta": 116.17}, "sites": [["Hf", "4e", 0.1298, 0.1611, 0.3695], ["Zr", "4e", 0.3687, 0.6588, 0.631], ["O", "4e", 0.244, 0.0021, 0.7456]], "relaxed_in": "r²SCAN", "starting_structure": "a calculated one from the Alexandria database"}, "ground_state": {"method": "r²SCAN", "program": "dft", "energy_above_hull_meV_per_atom": 37, "magnetic_order": "none"}, "notes_on_the_results": {"notes": ["The plasma frequency is 3.60 eV along [10−1], 2.80 along b and 2.35 along [101], with a root mean square of 2.96. On their own k-mesh, these sums have 0.29 states per eV and atom at the Fermi level.", "The resistivity times λ is 17.1 × 10⁻¹⁶ Ω m² along [10−1], 27.5 along b and 37.8 along [101], with a harmonic mean of 24.7.", "The remaining notes are on the crystal's structure and ground state.", "Another structure of this formula, one from Alexandria in space group P2_1/c too but with its atoms arranged differently, lies 14 meV per atom below the crystal."]}, "run_times": {"this_property": ["r²SCAN single point with band energies, 11 runs (12 atoms, 252 k-points): from 12 s (bands at 125 k-points) to 73 s (bands at 2,168 k-points) on 16 vCPUs (AMD EPYC), summing to 7.2 min.", "BoltzTraP2, band interpolation and Boltzmann transport, 4 runs (12 atoms, 6 bands): from 4 s (330 irreducible k-points) to 24 s (2,312 irreducible k-points) on 4 vCPUs (Intel Xeon), summing to 40 s.", "BoltzTraP2, band interpolation and Boltzmann transport (12 atoms, 6 bands, 6,504 irreducible k-points): 1.9 min on 32 vCPUs (AMD EPYC).", "Together these used 3.0 vCPU-hours."]}}